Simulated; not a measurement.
{"material": "amorphous Nd₀.₇Ti₀.₃O₁.₆₅ on GaN", "family": "amorphous insulators on GaN and silicon carbide", "design": {"channel": "GaN", "host": "Nd", "guest": "Ti", "share": 0.3, "nitrogen": 0}, "what": "one periodic stack of amorphous Nd₀.₇Ti₀.₃O₁.₆₅ and GaN(0001), with two interfaces", "formula": "Ga120Nd28Ti12H18N120O75", "method": "Quenched from the melt with the learned potential PET-MAD, and partly relaxed in r²SCAN (our DFT code) with the channel's inner planes held. The barriers use this stack's line-up, HSE06 edges for the channel, and dielectric-dependent PBE0 edges for the vibrating glass. The channel is two mirrored halves, whose backs are capped with hydrogen and face each other across a gap.", "check_against_measurements": {"summary": "Barriers for holes were compared with 18 photoemission values from three groups, mostly of simple oxides on GaN. A change of insulator within one group's values was 0.63 eV off, against 1.03 eV for predicting no change, but among the metal oxides alone it was hardly better than predicting no change. Barriers for electrons failed the same check (1.6 eV off, no better than no change), and oxynitrides, the interface's own dipole and the other properties are unchecked.", "properties": {"barrier for holes": {"bar": "missed, with an error in a change of 0.63 eV, where 0.5 was allowed and predicting no change gives 1.03", "least_change_taken_as_resolved": "0.65 eV"}}, "failed": {"barrier for electrons": "an error in a change of 1.63 eV, against a bar of 0.50 and 1.60 for predicting no change"}}, "known_limit": "Against 12 measured cases on GaN and SiC, ten of this method's conduction edges were within about 0.8 eV, as often high as low. MgO's was about 3 eV too low, and that of an oxide of Al and Ti 1.5 eV too high. So a change in the barrier for electrons between insulators was no better than predicting none. Where our DFT code holds a lanthanide's 4f shell in the core, it uses pslibrary's PAW files with an added f projector. That projector was set by agreement with VASP, so a repeat in VASP isn't wholly independent.", "caveats": ["The learned potential treated Nd as La. DFT has Nd with its 4f shell in the core, so the edges leave out any 4f levels.", "By our own rule, a cell is partly crystallised if its cations' strongest Bragg peak is over half a perfect crystal's. Glassy ones have 0.15 to 0.4 of it, and some lie between.", "The hybrid's gaps of these glasses can miss those of real films by about 2 eV either way. Silica's is 9.9 eV against a measured 8.9 (Afanas'ev and Stesmans, 2000), and MgO's barriers on GaN are 2.3 eV for holes and 0.1 for electrons, against a measured 1.2 and 2.8 (Supardan and colleagues, 2019)."], "quench_ps": 13.8, "partly_crystallised": false, "strongest_bragg_peak_of_the_cations": 0.316, "barriers_ev": {"electrons": 1.735, "holes": 0.401}, "r2scan_gap_at_one_k_point_ev": 1.828, "largest_force_left_ev_angstrom": 0.171, "structure_from_learned_potential": {"lattice_angstrom": [[9.567, 5.524, 0.0], [-9.567, 5.524, 0.0], [0.0, 0.0, 47.475]], "sites_fractional": [["Ga", 0.0042, 0.4998, 0.5898], ["Ga", 0.165, 0.8292, 0.5918], ["Ga", 0.9949, 0.9989, 0.592], ["Ga", 0.1743, 0.3415, 0.5933], ["Ga", 0.3458, 0.6745, 0.5912], ["Ga", 0.3282, 0.1594, 0.5925], ["Ga", 0.5166, 0.5026, 0.5892], ["Ga", 0.6682, 0.8407, 0.5885], ["Ga", 0.5006, 0.008, 0.5886], ["Ga", 0.6684, 0.3503, 0.5898], ["Ga", 0.8194, 0.6543, 0.5894], ["Ga", 0.8374, 0.1692, 0.5895], ["N", 0.1726, 0.6667, 0.5785], ["N", 0.328, 0.997, 0.5771], ["N", 0.1655, 0.1675, 0.5796], ["N", 0.3455, 0.5052, 0.579], ["N", 0.5027, 0.842, 0.5761], ["N", 0.4915, 0.3247, 0.5772], ["N", 0.6681, 0.6755, 0.5755], ["N", 0.8353, 0.0037, 0.5761], ["N", 0.6704, 0.1785, 0.5786], ["N", 0.8412, 0.5022, 0.5759], ["N", 0.994, 0.8272, 0.58], ["N", 0.0074, 0.3358, 0.5772], ["Ga", 0.1677, 0.667, 0.5366], ["Ga", 0.3322, 0.9998, 0.536], ["Ga", 0.1666, 0.1672, 0.5374], ["Ga", 0.3344, 0.5004, 0.5368], ["Ga", 0.4999, 0.8339, 0.5355], ["Ga", 0.498, 0.3312, 0.5357], ["Ga", 0.6667, 0.668, 0.5349], ["Ga", 0.8341, 0.0005, 0.5355], ["Ga", 0.6676, 0.1685, 0.5363], ["Ga", 0.8347, 0.5001, 0.5351], ["Ga", 0.9995, 0.8329, 0.537], ["Ga", 0.0016, 0.3337, 0.5362], ["N", 0.0, 0.5, 0.5228], ["N", 0.1667, 0.8333, 0.5228], ["N", 0.0, 0.0, 0.5228], ["N", 0.1667, 0.3333, 0.5228], ["N", 0.3333, 0.6667, 0.5228], ["N", 0.3333, 0.1667, 0.5228], ["N", 0.5, 0.5, 0.5228], ["N", 0.6667, 0.8333, 0.5228], ["N", 0.5, 0.0, 0.5228], ["N", 0.6667, 0.3333, 0.5228], ["N", 0.8333, 0.6667, 0.5228], ["N", 0.8333, 0.1667, 0.5228], ["Ga", 0.0, 0.5, 0.4816], ["Ga", 0.1667, 0.8333, 0.4816], ["Ga", 0.0, 0.0, 0.4816], ["Ga", 0.1667, 0.3333, 0.4816], ["Ga", 0.3333, 0.6667, 0.4816], ["Ga", 0.3333, 0.1667, 0.4816], ["Ga", 0.5, 0.5, 0.4816], ["Ga", 0.6667, 0.8333, 0.4816], ["Ga", 0.5, 0.0, 0.4816], ["Ga", 0.6667, 0.3333, 0.4816], ["Ga", 0.8333, 0.6667, 0.4816], ["Ga", 0.8333, 0.1667, 0.4816], ["N", 0.1667, 0.6667, 0.4681], ["N", 0.3333, 1.0, 0.4681], ["N", 0.1667, 0.1667, 0.4681], ["N", 0.3333, 0.5, 0.4681], ["N", 0.5, 0.8333, 0.4681], ["N", 0.5, 0.3333, 0.4681], ["N", 0.6667, 0.6667, 0.4681], ["N", 0.8333, 1.0, 0.4681], ["N", 0.6667, 0.1667, 0.4681], ["N", 0.8333, 0.5, 0.4681], ["N", 0.0, 0.8333, 0.4681], ["N", 1.0, 0.3333, 0.4681], ["Ga", 0.1667, 0.6667, 0.4269], ["Ga", 0.3333, 1.0, 0.4269], ["Ga", 0.1667, 0.1667, 0.4269], ["Ga", 0.3333, 0.5, 0.4269], ["Ga", 0.5, 0.8333, 0.4269], ["Ga", 0.5, 0.3333, 0.4269], ["Ga", 0.6667, 0.6667, 0.4269], ["Ga", 0.8333, 1.0, 0.4269], ["Ga", 0.6667, 0.1667, 0.4269], ["Ga", 0.8333, 0.5, 0.4269], ["Ga", 0.0, 0.8333, 0.4269], ["Ga", 1.0, 0.3333, 0.4269], ["N", 0.0, 0.5, 0.4134], ["N", 0.1667, 0.8333, 0.4134], ["N", 0.0, 0.0, 0.4134], ["N", 0.1667, 0.3333, 0.4134], ["N", 0.3333, 0.6667, 0.4134], ["N", 0.3333, 0.1667, 0.4134], ["N", 0.5, 0.5, 0.4134], ["N", 0.6667, 0.8333, 0.4134], ["N", 0.5, 0.0, 0.4134], ["N", 0.6667, 0.3333, 0.4134], ["N", 0.8333, 0.6667, 0.4134], ["N", 0.8333, 0.1667, 0.4134], ["Ga", 0.0, 0.5, 0.3722], ["Ga", 0.1667, 0.8333, 0.3722], ["Ga", 0.0, 0.0, 0.3722], ["Ga", 0.1667, 0.3333, 0.3722], ["Ga", 0.3333, 0.6667, 0.3722], ["Ga", 0.3333, 0.1667, 0.3722], ["Ga", 0.5, 0.5, 0.3722], ["Ga", 0.6667, 0.8333, 0.3722], ["Ga", 0.5, 0.0, 0.3722], ["Ga", 0.6667, 0.3333, 0.3722], ["Ga", 0.8333, 0.6667, 0.3722], ["Ga", 0.8333, 0.1667, 0.3722], ["N", 0.1667, 0.6667, 0.3587], ["N", 0.3333, 1.0, 0.3587], ["N", 0.1667, 0.1667, 0.3587], ["N", 0.3333, 0.5, 0.3587], ["N", 0.5, 0.8333, 0.3587], ["N", 0.5, 0.3333, 0.3587], ["N", 0.6667, 0.6667, 0.3587], ["N", 0.8333, 1.0, 0.3587], ["N", 0.6667, 0.1667, 0.3587], ["N", 0.8333, 0.5, 0.3587], ["N", 0.0, 0.8333, 0.3587], ["N", 1.0, 0.3333, 0.3587], ["H", 0.3333, 1.0, 0.3372], ["H", 0.1667, 0.1667, 0.3372], ["H", 0.3333, 0.5, 0.3372], ["H", 0.5, 0.8333, 0.3372], ["H", 0.6667, 0.6667, 0.3372], ["H", 0.6667, 0.1667, 0.3372], ["H", 0.8333, 0.5, 0.3372], ["H", 0.0, 0.8333, 0.3372], ["H", 1.0, 0.3333, 0.3372], ["Ga", 0.9981, 0.5043, 0.996], ["Ga", 0.1722, 0.8335, 0.0007], ["Ga", 0.9941, 0.9896, 0.9973], ["Ga", 0.1695, 0.3313, 0.9994], ["Ga", 0.3276, 0.6542, 0.9996], ["Ga", 0.3308, 0.1686, 0.0129], ["Ga", 0.501, 0.5032, 0.0004], ["Ga", 0.6598, 0.8349, 0.0007], ["Ga", 0.5034, 0.9977, 0.9998], ["Ga", 0.6674, 0.3271, 0.0009], ["Ga", 0.8284, 0.6624, 0.9976], ["Ga", 0.8445, 0.1684, 0.9976], ["N", 0.1658, 0.664, 0.0127], ["N", 0.3378, 0.0026, 0.0148], ["N", 0.1576, 0.1587, 0.014], ["N", 0.333, 0.4942, 0.0146], ["N", 0.4893, 0.8269, 0.014], ["N", 0.502, 0.3355, 0.0143], ["N", 0.6675, 0.6696, 0.0132], ["N", 0.8346, 0.9986, 0.0127], ["N", 0.6727, 0.162, 0.013], ["N", 0.8305, 0.4983, 0.0126], ["N", 0.9995, 0.8274, 0.0121], ["N", 0.0054, 0.3395, 0.0116], ["Ga", 0.1661, 0.6649, 0.054], ["Ga", 0.3341, 0.9964, 0.0563], ["Ga", 0.1607, 0.1656, 0.0559], ["Ga", 0.3333, 0.4996, 0.055], ["Ga", 0.4983, 0.8318, 0.0548], ["Ga", 0.5045, 0.3379, 0.0562], ["Ga", 0.668, 0.6679, 0.0544], ["Ga", 0.8335, 0.0004, 0.054], ["Ga", 0.6682, 0.1656, 0.0543], ["Ga", 0.8346, 0.5011, 0.0539], ["Ga", 0.9992, 0.8324, 0.0538], ["Ga", 0.0001, 0.335, 0.0534], ["N", 0.0, 0.5, 0.0682], ["N", 0.1667, 0.8333, 0.0682], ["N", 0.0, 0.0, 0.0682], ["N", 0.1667, 0.3333, 0.0682], ["N", 0.3333, 0.6667, 0.0682], ["N", 0.3333, 0.1667, 0.0682], ["N", 0.5, 0.5, 0.0682], ["N", 0.6667, 0.8333, 0.0682], ["N", 0.5, 0.0, 0.0682], ["N", 0.6667, 0.3333, 0.0682], ["N", 0.8333, 0.6667, 0.0682], ["N", 0.8333, 0.1667, 0.0682], ["Ga", 0.0, 0.5, 0.1094], ["Ga", 0.1667, 0.8333, 0.1094], ["Ga", 0.0, 0.0, 0.1094], ["Ga", 0.1667, 0.3333, 0.1094], ["Ga", 0.3333, 0.6667, 0.1094], ["Ga", 0.3333, 0.1667, 0.1094], ["Ga", 0.5, 0.5, 0.1094], ["Ga", 0.6667, 0.8333, 0.1094], ["Ga", 0.5, 0.0, 0.1094], ["Ga", 0.6667, 0.3333, 0.1094], ["Ga", 0.8333, 0.6667, 0.1094], ["Ga", 0.8333, 0.1667, 0.1094], ["N", 0.1667, 0.6667, 0.1229], ["N", 0.3333, 1.0, 0.1229], ["N", 0.1667, 0.1667, 0.1229], ["N", 0.3333, 0.5, 0.1229], ["N", 0.5, 0.8333, 0.1229], ["N", 0.5, 0.3333, 0.1229], ["N", 0.6667, 0.6667, 0.1229], ["N", 0.8333, 1.0, 0.1229], ["N", 0.6667, 0.1667, 0.1229], ["N", 0.8333, 0.5, 0.1229], ["N", 0.0, 0.8333, 0.1229], ["N", 1.0, 0.3333, 0.1229], ["Ga", 0.1667, 0.6667, 0.1641], ["Ga", 0.3333, 1.0, 0.1641], ["Ga", 0.1667, 0.1667, 0.1641], ["Ga", 0.3333, 0.5, 0.1641], ["Ga", 0.5, 0.8333, 0.1641], ["Ga", 0.5, 0.3333, 0.1641], ["Ga", 0.6667, 0.6667, 0.1641], ["Ga", 0.8333, 1.0, 0.1641], ["Ga", 0.6667, 0.1667, 0.1641], ["Ga", 0.8333, 0.5, 0.1641], ["Ga", 0.0, 0.8333, 0.1641], ["Ga", 1.0, 0.3333, 0.1641], ["N", 0.0, 0.5, 0.1776], ["N", 0.1667, 0.8333, 0.1776], ["N", 0.0, 0.0, 0.1776], ["N", 0.1667, 0.3333, 0.1776], ["N", 0.3333, 0.6667, 0.1776], ["N", 0.3333, 0.1667, 0.1776], ["N", 0.5, 0.5, 0.1776], ["N", 0.6667, 0.8333, 0.1776], ["N", 0.5, 0.0, 0.1776], ["N", 0.6667, 0.3333, 0.1776], ["N", 0.8333, 0.6667, 0.1776], ["N", 0.8333, 0.1667, 0.1776], ["Ga", 0.0, 0.5, 0.2188], ["Ga", 0.1667, 0.8333, 0.2188], ["Ga", 0.0, 0.0, 0.2188], ["Ga", 0.1667, 0.3333, 0.2188], ["Ga", 0.3333, 0.6667, 0.2188], ["Ga", 0.3333, 0.1667, 0.2188], ["Ga", 0.5, 0.5, 0.2188], ["Ga", 0.6667, 0.8333, 0.2188], ["Ga", 0.5, 0.0, 0.2188], ["Ga", 0.6667, 0.3333, 0.2188], ["Ga", 0.8333, 0.6667, 0.2188], ["Ga", 0.8333, 0.1667, 0.2188], ["N", 0.1667, 0.6667, 0.2323], ["N", 0.3333, 1.0, 0.2323], ["N", 0.1667, 0.1667, 0.2323], ["N", 0.3333, 0.5, 0.2323], ["N", 0.5, 0.8333, 0.2323], ["N", 0.5, 0.3333, 0.2323], ["N", 0.6667, 0.6667, 0.2323], ["N", 0.8333, 1.0, 0.2323], ["N", 0.6667, 0.1667, 0.2323], ["N", 0.8333, 0.5, 0.2323], ["N", 0.0, 0.8333, 0.2323], ["N", 1.0, 0.3333, 0.2323], ["H", 0.3333, 1.0, 0.2538], ["H", 0.1667, 0.1667, 0.2538], ["H", 0.3333, 0.5, 0.2538], ["H", 0.5, 0.8333, 0.2538], ["H", 0.6667, 0.6667, 0.2538], ["H", 0.6667, 0.1667, 0.2538], ["H", 0.8333, 0.5, 0.2538], ["H", 0.0, 0.8333, 0.2538], ["H", 1.0, 0.3333, 0.2538], ["O", 0.1374, 0.3343, 0.7586], ["Nd", 0.6346, 0.4457, 0.9313], ["Ti", 0.3396, 0.4594, 0.938], ["O", 0.3899, 0.8891, 0.6747], ["Nd", 0.3575, 0.1184, 0.9497], ["O", 0.2104, 0.3109, 0.9623], ["O", 0.5054, 0.5129, 0.9617], ["Nd", 0.9908, 0.0874, 0.7927], ["O", 0.7639, 0.288, 0.7307], ["O", 0.7903, 0.5769, 0.8369], ["O", 0.0342, 0.3122, 0.8158], ["O", 0.1977, 0.0742, 0.7807], ["Nd", 0.2974, 0.1313, 0.7358], ["O", 0.99, 0.763, 0.88], ["Ti", 0.7765, 0.7409, 0.8121], ["O", 0.1835, 0.7082, 0.9096], ["O", 0.918, 0.9714, 0.7437], ["Nd", 0.7624, 0.0051, 0.867], ["O", 0.3633, 0.6444, 0.8591], ["O", 0.3814, 0.7048, 0.6301], ["O", 0.5391, 0.867, 0.7649], ["O", 0.3102, 0.6045, 0.9611], ["Nd", 0.878, 0.4099, 0.8215], ["Ti", 0.0386, 0.9587, 0.8658], ["O", 0.4901, 0.0069, 0.9608], ["O", 0.3081, 0.4723, 0.8091], ["Ti", 0.8189, 0.9341, 0.6557], ["Nd", 0.6482, 0.125, 0.7706], ["O", 0.988, 0.4866, 0.6291], ["O", 0.0484, 0.5092, 0.8606], ["O", 0.1307, 0.1554, 0.8693], ["Nd", 0.7274, 0.7991, 0.9316], ["O", 0.6708, 0.9765, 0.6701], ["O", 0.182, 0.9516, 0.8476], ["O", 0.6273, 0.8569, 0.9637], ["O", 0.5683, 0.3563, 0.7017], ["Ti", 0.5072, 0.6174, 0.8729], ["O", 0.3117, 0.6137, 0.7012], ["O", 0.2042, 0.9957, 0.6815], ["O", 0.4674, 0.6275, 0.9124], ["O", 0.974, 0.9976, 0.6305], ["Nd", 0.4005, 0.796, 0.9327], ["O", 0.1732, 0.8558, 0.7413], ["O", 0.4637, 0.0619, 0.7343], ["O", 0.8112, 0.4713, 0.8966], ["O", 0.883, 0.2051, 0.8972], ["O", 0.7989, 0.7726, 0.6681], ["Nd", 0.4797, 0.3716, 0.806], ["Nd", 0.6928, 0.1399, 0.9319], ["O", 0.1953, 0.3749, 0.6317], ["Nd", 0.9627, 0.8414, 0.7089], ["O", 0.9067, 0.944, 0.8967], ["Nd", 0.1494, 0.8484, 0.7898], ["Nd", 0.3642, 0.4823, 0.7322], ["O", 0.1897, 0.4076, 0.9104], ["O", 0.9895, 0.9708, 0.9585], ["O", 0.3688, 0.8814, 0.8137], ["Ti", 0.2957, 0.9687, 0.6523], ["Nd", 0.946, 0.1985, 0.724], ["O", 0.634, 0.7497, 0.847], ["Nd", 0.1831, 0.3943, 0.8563], ["Nd", 0.1594, 0.1854, 0.6612], ["O", 0.9972, 0.3396, 0.678], ["Nd", 0.7031, 0.514, 0.6689], ["O", 0.2, 0.0235, 0.9131], ["Nd", 0.4762, 0.7264, 0.8051], ["Nd", 0.0365, 0.7892, 0.9336], ["O", 0.6364, 0.2979, 0.9632], ["Nd", 0.0134, 0.4618, 0.9153], ["Ti", 0.8196, 0.6082, 0.8742], ["O", 0.8101, 0.6638, 0.9581], ["O", 0.2227, 0.2678, 0.7075], ["Ti", 0.1622, 0.4575, 0.7867], ["O", 0.8514, 0.1674, 0.6281], ["O", 0.7039, 0.0101, 0.7254], ["O", 0.3831, 0.332, 0.9209], ["O", 0.6497, 0.7112, 0.7333], ["O", 0.067, 0.5573, 0.7947], ["O", 0.6913, 0.3537, 0.7882], ["Nd", 0.366, 0.1811, 0.8788], ["O", 0.9161, 0.9269, 0.8371], ["O", 0.6626, 0.8516, 0.627], ["Ti", 0.5224, 0.8839, 0.6469], ["O", 0.6859, 0.6276, 0.8924], ["O", 0.671, 0.0915, 0.8277], ["O", 0.4541, 0.3531, 0.7571], ["O", 0.6692, 0.5061, 0.6151], ["O", 0.9137, 0.7526, 0.7906], ["Ti", 0.7124, 0.8786, 0.749], ["Nd", 0.2097, 0.7536, 0.8626], ["O", 0.8592, 0.1588, 0.771], ["O", 0.4348, 0.4382, 0.8602], ["O", 0.2149, 0.8704, 0.9629], ["O", 0.8819, 0.1847, 0.9591], ["O", 0.9443, 0.0404, 0.6844], ["O", 0.4406, 0.9726, 0.8701], ["O", 0.3203, 0.1306, 0.6318], ["O", 0.7496, 0.8724, 0.7916], ["O", 0.8541, 0.6071, 0.706], ["O", 0.6135, 0.6032, 0.7969], ["Nd", 0.0487, 0.1545, 0.9246], ["O", 0.4703, 0.1908, 0.8336], ["Ti", 0.4883, 0.0363, 0.8355], ["Nd", 0.7075, 0.4626, 0.7433], ["Nd", 0.6174, 0.1517, 0.6964], ["O", 0.7284, 0.3157, 0.6582], ["O", 0.4911, 0.0086, 0.628], ["O", 0.6321, 0.9271, 0.907], ["Ti", 0.8871, 0.3187, 0.6483], ["Nd", 0.2005, 0.567, 0.66], ["O", 0.1757, 0.8254, 0.6313], ["Nd", 0.3572, 0.8102, 0.7301], ["O", 0.5199, 0.1925, 0.9135], ["O", 0.3033, 0.6135, 0.7645], ["O", 0.9871, 0.5356, 0.9582]]}, "structure_after_r2scan": {"lattice_angstrom": [[9.567, 5.524, 0.0], [-9.567, 5.524, 0.0], [0.0, 0.0, 47.475]], "sites_fractional": [["Ga", 0.0068, 0.5003, 0.5912], ["Ga", 0.165, 0.8295, 0.5923], ["Ga", 0.9941, 0.9985, 0.5932], ["Ga", 0.1759, 0.339, 0.5944], ["Ga", 0.3448, 0.6751, 0.5923], ["Ga", 0.3276, 0.1589, 0.5936], ["Ga", 0.5159, 0.5026, 0.5903], ["Ga", 0.6676, 0.8401, 0.5897], ["Ga", 0.5006, 0.0071, 0.5893], ["Ga", 0.6685, 0.3502, 0.5907], ["Ga", 0.8196, 0.6537, 0.5907], ["Ga", 0.8378, 0.1697, 0.5902], ["N", 0.1726, 0.6672, 0.5786], ["N", 0.3285, 0.9977, 0.5774], ["N", 0.1652, 0.166, 0.5798], ["N", 0.3449, 0.5055, 0.5795], ["N", 0.5024, 0.8411, 0.5765], ["N", 0.4923, 0.3258, 0.5778], ["N", 0.6682, 0.6743, 0.5762], ["N", 0.8347, 0.0032, 0.5766], ["N", 0.6702, 0.1782, 0.5788], ["N", 0.8423, 0.5017, 0.5767], ["N", 0.9939, 0.8275, 0.5802], ["N", 0.0091, 0.3361, 0.5779], ["Ga", 0.1678, 0.667, 0.537], ["Ga", 0.3322, 0.9999, 0.5365], ["Ga", 0.1664, 0.1669, 0.5378], ["Ga", 0.3344, 0.5006, 0.5374], ["Ga", 0.4999, 0.8338, 0.536], ["Ga", 0.4979, 0.3312, 0.5363], ["Ga", 0.6669, 0.6681, 0.5355], ["Ga", 0.834, 0.0004, 0.5361], ["Ga", 0.6676, 0.1686, 0.5368], ["Ga", 0.8351, 0.5002, 0.5358], ["Ga", 0.9991, 0.8328, 0.5375], ["Ga", 0.0021, 0.3339, 0.5368], ["N", 0.0, 0.5, 0.5228], ["N", 0.1667, 0.8333, 0.5228], ["N", 0.0, 0.0, 0.5228], ["N", 0.1667, 0.3333, 0.5228], ["N", 0.3333, 0.6667, 0.5228], ["N", 0.3333, 0.1667, 0.5228], ["N", 0.5, 0.5, 0.5228], ["N", 0.6667, 0.8333, 0.5228], ["N", 0.5, 0.0, 0.5228], ["N", 0.6667, 0.3333, 0.5228], ["N", 0.8333, 0.6667, 0.5228], ["N", 0.8333, 0.1667, 0.5228], ["Ga", 0.0, 0.5, 0.4816], ["Ga", 0.1667, 0.8333, 0.4816], ["Ga", 0.0, 0.0, 0.4816], ["Ga", 0.1667, 0.3333, 0.4816], ["Ga", 0.3333, 0.6667, 0.4816], ["Ga", 0.3333, 0.1667, 0.4816], ["Ga", 0.5, 0.5, 0.4816], ["Ga", 0.6667, 0.8333, 0.4816], ["Ga", 0.5, 0.0, 0.4816], ["Ga", 0.6667, 0.3333, 0.4816], ["Ga", 0.8333, 0.6667, 0.4816], ["Ga", 0.8333, 0.1667, 0.4816], ["N", 0.1667, 0.6667, 0.4681], ["N", 0.3333, 1.0, 0.4681], ["N", 0.1667, 0.1667, 0.4681], ["N", 0.3333, 0.5, 0.4681], ["N", 0.5, 0.8333, 0.4681], ["N", 0.5, 0.3333, 0.4681], ["N", 0.6667, 0.6667, 0.4681], ["N", 0.8333, 1.0, 0.4681], ["N", 0.6667, 0.1667, 0.4681], ["N", 0.8333, 0.5, 0.4681], ["N", 0.0, 0.8333, 0.4681], ["N", 1.0, 0.3333, 0.4681], ["Ga", 0.1667, 0.6667, 0.4269], ["Ga", 0.3333, 1.0, 0.4269], ["Ga", 0.1667, 0.1667, 0.4269], ["Ga", 0.3333, 0.5, 0.4269], ["Ga", 0.5, 0.8333, 0.4269], ["Ga", 0.5, 0.3333, 0.4269], ["Ga", 0.6667, 0.6667, 0.4269], ["Ga", 0.8333, 1.0, 0.4269], ["Ga", 0.6667, 0.1667, 0.4269], ["Ga", 0.8333, 0.5, 0.4269], ["Ga", 0.0, 0.8333, 0.4269], ["Ga", 1.0, 0.3333, 0.4269], ["N", 0.0, 0.5, 0.4134], ["N", 0.1667, 0.8333, 0.4134], ["N", 0.0, 0.0, 0.4134], ["N", 0.1667, 0.3333, 0.4134], ["N", 0.3333, 0.6667, 0.4134], ["N", 0.3333, 0.1667, 0.4134], ["N", 0.5, 0.5, 0.4134], ["N", 0.6667, 0.8333, 0.4134], ["N", 0.5, 0.0, 0.4134], ["N", 0.6667, 0.3333, 0.4134], ["N", 0.8333, 0.6667, 0.4134], ["N", 0.8333, 0.1667, 0.4134], ["Ga", 0.0, 0.5, 0.3722], ["Ga", 0.1667, 0.8333, 0.3722], ["Ga", 0.0, 0.0, 0.3722], ["Ga", 0.1667, 0.3333, 0.3722], ["Ga", 0.3333, 0.6667, 0.3722], ["Ga", 0.3333, 0.1667, 0.3722], ["Ga", 0.5, 0.5, 0.3722], ["Ga", 0.6667, 0.8333, 0.3722], ["Ga", 0.5, 0.0, 0.3722], ["Ga", 0.6667, 0.3333, 0.3722], ["Ga", 0.8333, 0.6667, 0.3722], ["Ga", 0.8333, 0.1667, 0.3722], ["N", 0.1667, 0.6667, 0.3587], ["N", 0.3333, 1.0, 0.3587], ["N", 0.1667, 0.1667, 0.3587], ["N", 0.3333, 0.5, 0.3587], ["N", 0.5, 0.8333, 0.3587], ["N", 0.5, 0.3333, 0.3587], ["N", 0.6667, 0.6667, 0.3587], ["N", 0.8333, 1.0, 0.3587], ["N", 0.6667, 0.1667, 0.3587], ["N", 0.8333, 0.5, 0.3587], ["N", 0.0, 0.8333, 0.3587], ["N", 1.0, 0.3333, 0.3587], ["H", 0.3333, 1.0, 0.3372], ["H", 0.1667, 0.1667, 0.3372], ["H", 0.3333, 0.5, 0.3372], ["H", 0.5, 0.8333, 0.3372], ["H", 0.6667, 0.6667, 0.3372], ["H", 0.6667, 0.1667, 0.3372], ["H", 0.8333, 0.5, 0.3372], ["H", 0.0, 0.8333, 0.3372], ["H", 1.0, 0.3333, 0.3372], ["Ga", 0.9983, 0.5059, 0.9957], ["Ga", 0.17, 0.8335, 0.0001], ["Ga", 0.9914, 0.9889, 0.9964], ["Ga", 0.1674, 0.3311, 0.9992], ["Ga", 0.3269, 0.6545, 0.9987], ["Ga", 0.3304, 0.1689, 0.0118], ["Ga", 0.4995, 0.5033, 0.0002], ["Ga", 0.6583, 0.8333, 0.9997], ["Ga", 0.5024, 0.9973, 0.9985], ["Ga", 0.6656, 0.3267, 0.0001], ["Ga", 0.8264, 0.6623, 0.9963], ["Ga", 0.8424, 0.1689, 0.9968], ["N", 0.1662, 0.6654, 0.0127], ["N", 0.3376, 0.0031, 0.0141], ["N", 0.1567, 0.1583, 0.0137], ["N", 0.3313, 0.4943, 0.0144], ["N", 0.4887, 0.8274, 0.0136], ["N", 0.5011, 0.3358, 0.0144], ["N", 0.6667, 0.6691, 0.013], ["N", 0.8327, 0.9988, 0.0122], ["N", 0.6708, 0.1616, 0.0126], ["N", 0.8291, 0.4984, 0.0121], ["N", 0.9973, 0.8271, 0.0118], ["N", 0.0037, 0.3394, 0.0115], ["Ga", 0.1663, 0.6652, 0.0537], ["Ga", 0.3343, 0.9968, 0.0557], ["Ga", 0.1607, 0.1654, 0.0555], ["Ga", 0.3331, 0.4998, 0.0547], ["Ga", 0.4981, 0.8319, 0.0543], ["Ga", 0.5041, 0.3376, 0.0559], ["Ga", 0.6681, 0.668, 0.054], ["Ga", 0.8331, 0.0003, 0.0534], ["Ga", 0.6679, 0.1654, 0.0538], ["Ga", 0.8342, 0.5013, 0.0534], ["Ga", 0.9985, 0.8321, 0.0533], ["Ga", 0.9997, 0.335, 0.0531], ["N", 0.0, 0.5, 0.0682], ["N", 0.1667, 0.8333, 0.0682], ["N", 0.0, 0.0, 0.0682], ["N", 0.1667, 0.3333, 0.0682], ["N", 0.3333, 0.6667, 0.0682], ["N", 0.3333, 0.1667, 0.0682], ["N", 0.5, 0.5, 0.0682], ["N", 0.6667, 0.8333, 0.0682], ["N", 0.5, 0.0, 0.0682], ["N", 0.6667, 0.3333, 0.0682], ["N", 0.8333, 0.6667, 0.0682], ["N", 0.8333, 0.1667, 0.0682], ["Ga", 0.0, 0.5, 0.1094], ["Ga", 0.1667, 0.8333, 0.1094], ["Ga", 0.0, 0.0, 0.1094], ["Ga", 0.1667, 0.3333, 0.1094], ["Ga", 0.3333, 0.6667, 0.1094], ["Ga", 0.3333, 0.1667, 0.1094], ["Ga", 0.5, 0.5, 0.1094], ["Ga", 0.6667, 0.8333, 0.1094], ["Ga", 0.5, 0.0, 0.1094], ["Ga", 0.6667, 0.3333, 0.1094], ["Ga", 0.8333, 0.6667, 0.1094], ["Ga", 0.8333, 0.1667, 0.1094], ["N", 0.1667, 0.6667, 0.1229], ["N", 0.3333, 1.0, 0.1229], ["N", 0.1667, 0.1667, 0.1229], ["N", 0.3333, 0.5, 0.1229], ["N", 0.5, 0.8333, 0.1229], ["N", 0.5, 0.3333, 0.1229], ["N", 0.6667, 0.6667, 0.1229], ["N", 0.8333, 1.0, 0.1229], ["N", 0.6667, 0.1667, 0.1229], ["N", 0.8333, 0.5, 0.1229], ["N", 0.0, 0.8333, 0.1229], ["N", 1.0, 0.3333, 0.1229], ["Ga", 0.1667, 0.6667, 0.1641], ["Ga", 0.3333, 1.0, 0.1641], ["Ga", 0.1667, 0.1667, 0.1641], ["Ga", 0.3333, 0.5, 0.1641], ["Ga", 0.5, 0.8333, 0.1641], ["Ga", 0.5, 0.3333, 0.1641], ["Ga", 0.6667, 0.6667, 0.1641], ["Ga", 0.8333, 1.0, 0.1641], ["Ga", 0.6667, 0.1667, 0.1641], ["Ga", 0.8333, 0.5, 0.1641], ["Ga", 0.0, 0.8333, 0.1641], ["Ga", 1.0, 0.3333, 0.1641], ["N", 0.0, 0.5, 0.1776], ["N", 0.1667, 0.8333, 0.1776], ["N", 0.0, 0.0, 0.1776], ["N", 0.1667, 0.3333, 0.1776], ["N", 0.3333, 0.6667, 0.1776], ["N", 0.3333, 0.1667, 0.1776], ["N", 0.5, 0.5, 0.1776], ["N", 0.6667, 0.8333, 0.1776], ["N", 0.5, 0.0, 0.1776], ["N", 0.6667, 0.3333, 0.1776], ["N", 0.8333, 0.6667, 0.1776], ["N", 0.8333, 0.1667, 0.1776], ["Ga", 0.0, 0.5, 0.2188], ["Ga", 0.1667, 0.8333, 0.2188], ["Ga", 0.0, 0.0, 0.2188], ["Ga", 0.1667, 0.3333, 0.2188], ["Ga", 0.3333, 0.6667, 0.2188], ["Ga", 0.3333, 0.1667, 0.2188], ["Ga", 0.5, 0.5, 0.2188], ["Ga", 0.6667, 0.8333, 0.2188], ["Ga", 0.5, 0.0, 0.2188], ["Ga", 0.6667, 0.3333, 0.2188], ["Ga", 0.8333, 0.6667, 0.2188], ["Ga", 0.8333, 0.1667, 0.2188], ["N", 0.1667, 0.6667, 0.2323], ["N", 0.3333, 1.0, 0.2323], ["N", 0.1667, 0.1667, 0.2323], ["N", 0.3333, 0.5, 0.2323], ["N", 0.5, 0.8333, 0.2323], ["N", 0.5, 0.3333, 0.2323], ["N", 0.6667, 0.6667, 0.2323], ["N", 0.8333, 1.0, 0.2323], ["N", 0.6667, 0.1667, 0.2323], ["N", 0.8333, 0.5, 0.2323], ["N", 0.0, 0.8333, 0.2323], ["N", 1.0, 0.3333, 0.2323], ["H", 0.3333, 1.0, 0.2538], ["H", 0.1667, 0.1667, 0.2538], ["H", 0.3333, 0.5, 0.2538], ["H", 0.5, 0.8333, 0.2538], ["H", 0.6667, 0.6667, 0.2538], ["H", 0.6667, 0.1667, 0.2538], ["H", 0.8333, 0.5, 0.2538], ["H", 0.0, 0.8333, 0.2538], ["H", 1.0, 0.3333, 0.2538], ["O", 0.1332, 0.3317, 0.7586], ["Nd", 0.6218, 0.4402, 0.9313], ["Ti", 0.3314, 0.4535, 0.938], ["O", 0.3947, 0.9057, 0.6762], ["Nd", 0.354, 0.1107, 0.9471], ["O", 0.1996, 0.3077, 0.9619], ["O", 0.4978, 0.5053, 0.9618], ["Nd", 0.9864, 0.0888, 0.7936], ["O", 0.7661, 0.2821, 0.7303], ["O", 0.7494, 0.5029, 0.8419], ["O", 0.0302, 0.303, 0.8169], ["O", 0.1803, 0.0666, 0.7805], ["Nd", 0.3001, 0.1395, 0.7388], ["O", 0.9752, 0.753, 0.8792], ["Ti", 0.7647, 0.7663, 0.8156], ["O", 0.1816, 0.7088, 0.91], ["O", 0.9008, 0.9567, 0.7435], ["Nd", 0.7556, 0.0092, 0.8677], ["O", 0.3584, 0.6442, 0.8599], ["O", 0.3754, 0.7041, 0.6311], ["O", 0.5282, 0.8718, 0.7672], ["O", 0.3079, 0.6033, 0.9605], ["Nd", 0.8773, 0.4003, 0.8218], ["Ti", 0.0312, 0.9629, 0.8667], ["O", 0.4885, 0.0016, 0.9593], ["O", 0.2993, 0.4812, 0.8106], ["Ti", 0.8163, 0.9306, 0.6572], ["Nd", 0.6439, 0.1204, 0.7706], ["O", 0.003, 0.4878, 0.6307], ["O", 0.0398, 0.5044, 0.8615], ["O", 0.128, 0.1591, 0.8715], ["Nd", 0.7224, 0.7951, 0.9296], ["O", 0.6701, 0.9801, 0.6705], ["O", 0.166, 0.9472, 0.8475], ["O", 0.6189, 0.8425, 0.9631], ["O", 0.5668, 0.3511, 0.7019], ["Ti", 0.4996, 0.6133, 0.873], ["O", 0.3176, 0.6188, 0.7023], ["O", 0.1881, 0.9862, 0.6815], ["O", 0.4677, 0.6269, 0.9124], ["O", 0.9706, 0.9963, 0.6315], ["Nd", 0.4034, 0.794, 0.9316], ["O", 0.1647, 0.8521, 0.7416], ["O", 0.4612, 0.0654, 0.7356], ["O", 0.8142, 0.4708, 0.903], ["O", 0.8783, 0.2069, 0.8975], ["O", 0.7952, 0.7692, 0.6694], ["Nd", 0.5182, 0.3861, 0.809], ["Nd", 0.688, 0.1453, 0.9303], ["O", 0.2068, 0.365, 0.6329], ["Nd", 0.9673, 0.8454, 0.7104], ["O", 0.8982, 0.9426, 0.8974], ["Nd", 0.1371, 0.8472, 0.7907], ["Nd", 0.362, 0.4847, 0.735], ["O", 0.1861, 0.4035, 0.9099], ["O", 0.9827, 0.9695, 0.9576], ["O", 0.3389, 0.8607, 0.8159], ["Ti", 0.2886, 0.9672, 0.6531], ["Nd", 0.9387, 0.192, 0.7256], ["O", 0.6351, 0.7575, 0.849], ["Nd", 0.1811, 0.3951, 0.856], ["Nd", 0.1543, 0.1756, 0.664], ["O", 0.0048, 0.3347, 0.6792], ["Nd", 0.7074, 0.5135, 0.6712], ["O", 0.1921, 0.0173, 0.9119], ["Nd", 0.4589, 0.7218, 0.8063], ["Nd", 0.0332, 0.787, 0.9327], ["O", 0.6265, 0.292, 0.9629], ["Nd", 0.0184, 0.4663, 0.9158], ["Ti", 0.8102, 0.5839, 0.8758], ["O", 0.8054, 0.6642, 0.9568], ["O", 0.2315, 0.2678, 0.7083], ["Ti", 0.156, 0.4567, 0.7869], ["O", 0.8505, 0.1725, 0.6285], ["O", 0.6891, 0.0063, 0.7261], ["O", 0.3757, 0.325, 0.9214], ["O", 0.6087, 0.7003, 0.7366], ["O", 0.0556, 0.5492, 0.7946], ["O", 0.6898, 0.3456, 0.7885], ["Nd", 0.3554, 0.1799, 0.8783], ["O", 0.9088, 0.9541, 0.8388], ["O", 0.6586, 0.8509, 0.628], ["Ti", 0.5185, 0.8849, 0.6484], ["O", 0.6789, 0.614, 0.8926], ["O", 0.6451, 0.0676, 0.8287], ["O", 0.4586, 0.3564, 0.7597], ["O", 0.6721, 0.5067, 0.6171], ["O", 0.9124, 0.7582, 0.8021], ["Ti", 0.696, 0.8738, 0.7496], ["Nd", 0.1934, 0.7494, 0.8633], ["O", 0.8564, 0.1592, 0.7711], ["O", 0.4264, 0.4331, 0.8601], ["O", 0.2095, 0.8743, 0.9626], ["O", 0.8746, 0.1873, 0.9583], ["O", 0.9401, 0.0381, 0.6859], ["O", 0.417, 0.9658, 0.8713], ["O", 0.315, 0.1299, 0.6328], ["O", 0.7461, 0.8837, 0.7918], ["O", 0.8443, 0.6092, 0.7094], ["O", 0.6076, 0.6172, 0.8018], ["Nd", 0.0384, 0.1535, 0.924], ["O", 0.4514, 0.1796, 0.8335], ["Ti", 0.464, 0.0218, 0.8364], ["Nd", 0.6995, 0.4428, 0.7425], ["Nd", 0.6113, 0.1445, 0.6975], ["O", 0.7385, 0.3223, 0.661], ["O", 0.4892, 0.0078, 0.6282], ["O", 0.6255, 0.9305, 0.9077], ["Ti", 0.8931, 0.3211, 0.6502], ["Nd", 0.2107, 0.5441, 0.6614], ["O", 0.1724, 0.8255, 0.6313], ["Nd", 0.3523, 0.8095, 0.732], ["O", 0.5172, 0.1962, 0.9118], ["O", 0.2987, 0.6151, 0.7652], ["O", 0.993, 0.5448, 0.9585]]}, "definitions": "The barrier for holes is the channel's valence edge less the insulator's, and that for electrons is the insulator's conduction edge less the channel's. By our own rule, the glass's valence edge passes over one filled level for every 20 anions, which in oxides usually puts it 0.2 to 0.7 eV under the highest, and with nitrogen can put it further. Its conduction edge passes over up to as many empty levels that are spread over fewer than ten atoms.", "run_times": ["r²SCAN and HSE06 on the channel's crystal in our DFT code (4 atoms): 11 s on 16 vCPUs (Intel Xeon).", "melt, quench and vibrations of the glass with PET-MAD, 6 runs (98 atoms): 2,067 to 2,386 s each on 4 vCPUs (AMD EPYC).", "r²SCAN relaxation of the glass in our DFT code, 6 runs (98 atoms): 191 to 723 s each on 16 vCPUs (AMD EPYC, Intel Xeon).", "levels of the glass in our DFT code, once with HSE06 and twice with dielectric-dependent PBE0, 6 runs (98 atoms): 285 to 993 s each on 16 vCPUs (AMD EPYC, Intel Xeon).", "melt and quench of the insulator on the channel with PET-MAD, 10 runs (283 atoms): 814 to 1,801 s each on 16 vCPUs (AMD EPYC, Intel Xeon).", "r²SCAN relaxation of the stack in our DFT code, 10 runs (373 atoms): 473 to 1,385 s each on 16 vCPUs (AMD EPYC, Intel Xeon)."]}